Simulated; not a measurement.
{"formula": "Ca3AlP3", "space_group": "Pnma", "property": "point defect", "of": {"defect": "Al on Ca's site", "site": ["Ca", "4c", 0.2732, 0.25, 0.2902]}, "method": {"name": "r²SCAN supercell at one k-point, searched from several starting structures in PBEsol, corrected for its size, and set against HSE06's band edges", "program": "VASP 6.6.1, with our DFT code for the band edges and the permittivity, and pydefect 0.10.1 for the correction"}, "notes": ["Charges from +1 to −1 were calculated, in a supercell of 84 atoms whose images lie 12.0 Å apart. There, at one mean-value k-point, away from Γ, VASP relaxed twelve defect structures with PBEsol, and then, with r²SCAN, the best at each charge that the defect held. A relaxation stops, often at its first step in the second functional, once it is predicted to gain under 4 meV more in the first or 8 meV in the second, and that gain is counted. One that runs out of steps may have up to 50 meV left. The size correction (after Kumagai and Oba) uses a static permittivity of 15.0 to 16.9 by axis. Of three sites it is on the one that is lowest at a charge of +1, by 0.45 and 0.61 eV in PBEsol. Its other charges were started only there, and on another site its levels may differ.", "Only the nearest neighbours are listed, so longer bonds may be left out.", "The remaining notes are on the crystal's structure and ground state.", "The gap in r²SCAN is typically 20 to 30% too narrow, by our tests."], "caution": "Some of these results are doubtful; see the notes after them.", "values": {"host_band_gap_eV": 1.56, "stable_charges": [1, 0], "transition_levels": [{"charges": "+1/0", "above_valence_band_eV": 1.54, "below_conduction_band_eV": 0.02, "kind": "shallow donor"}], "formation_energy_with_fermi_level_at_valence_band_top_eV": {"+1": 0.14, "0": 1.68}, "formation_energy_with_fermi_level_in_mid_gap_eV": 0.92, "growth_for_these_energies": {"favours_the_defect": "most", "chemical_potentials_from_elements_at_0_K_eV": {"Al": 0.0, "Ca": -1.17}, "in_equilibrium_with": ["elemental Al", "solid Ca₃Al₂P₄ from the Materials Project"]}, "opposite_growth": {"chemical_potentials_from_elements_at_0_K_eV": {"Al": -0.56, "Ca": -1.08}, "in_equilibrium_with": ["solid Ca₁₁AlP₉ (structure by analogy)"], "adds_to_formation_energy_eV": 0.65}}, "structure": {"cell": {"a": 11.985, "b": 4.072, "c": 13.081}, "sites": [["Ca", "4c", 0.0716, 0.25, 0.1043], ["Ca", "4c", 0.2732, 0.25, 0.2902], ["Ca", "4c", 0.3548, 0.25, 0.001], ["Al", "4c", 0.0568, 0.25, 0.7027], ["P", "4c", 0.0414, 0.25, 0.3506], ["P", "4c", 0.0976, 0.25, 0.8822], ["P", "4c", 0.24, 0.25, 0.6271]], "relaxed_in": "r²SCAN", "starting_structure": "a calculated one from the Alexandria database"}, "ground_state": {"method": "r²SCAN", "program": "our DFT code", "energy_above_hull_meV_per_atom": 0, "magnetic_order": "none"}, "notes_on_the_results": {"notes": ["Aligned by the mean electrostatic potential, HSE06's valence-band top lies 0.27 eV below r²SCAN's, and its conduction-band bottom 0.09 eV above r²SCAN's, whose gap is 1.20 eV with the supercell's settings. Unless it is said below, a deep level stays put while those edges move, so its depth changes by that edge's shift.", "The level (+1/0) is shallow: no deeper state of its electron was found by a search that began in PBEsol, and a hydrogen-like model with a calculated band mass of 0.39 free-electron masses binds it by roughly 0.021 eV.", "At a charge of +1, it has 5 P at 2.59 to 2.77 Å, 2 Al at 3.03 Å and 1 Ca at 3.33 Å, where Ca had 5 P at 2.83 to 2.95 Å, 2 Al at 3.10 Å and 1 Ca at 3.43 Å.", "At a charge of −1 the extra electrons spread widely from each of the search's usual starting structures that settled in PBEsol, whose conduction band lies too low. So four distorted starting structures were relaxed again at a k-point where that band lies 0.50 eV higher. None gave a settled structure with those electrons localised in the gap. A DX centre isn't ruled out.", "With the Fermi level at the valence-band top, the formation energy is 3.86 eV at a charge of −1. By these runs that charge is never stable, and in a larger cell the defect may not keep it.", "The remaining notes are on the crystal's structure and ground state.", "Learned potentials relaxed some other structures of this formula and put them higher, and DFT didn't calculate them, so one may still be lower."], "on_the_method": {"known_error": "This sort of defect wasn't checked systematically, but donors' levels deeper than 0.1 eV were 0.4 eV from measured ones on average, and anion vacancies' 0.6 eV; formation energies were 0.5 eV off for Schottky and Frenkel pairs, nearly all in halides, and a like calculation of neutral oxygen vacancies was 0.8 eV off."}}, "run_times": {"this_property": ["Our DFT code, r²SCAN single point (28 atoms, 20 k-points): 18 s on 4 vCPUs (AMD EPYC).", "Our DFT code, HSE06 single point (28 atoms, 24 k-points): 2.5 min on 32 vCPUs (AMD EPYC).", "Our DFT code, r²SCAN single point with band energies (28 atoms, 32 k-points, bands at 4 k-points): 25 s on 4 vCPUs (AMD EPYC).", "Our DFT code, r²SCAN DFPT Γ-point phonons, permittivity and Born charges with their ground state (28 atoms, 40 k-points, further k-points of its own for the field's response): 2.8 min on 16 vCPUs (AMD EPYC).", "pydefect, finite-size charge corrections, 18 runs: 2 to 6 s each on 4 vCPUs (AMD EPYC), summing to 56 s.", "Its runs, timed or not, include those on the perfect crystal, and any on an element, but not those behind its hull of competing phases."]}}